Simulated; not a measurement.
{"formula": "RbVSe2", "space_group": "Fddd", "property": "band gap", "method": {"name": "HSE06, without phonons or spin–orbit coupling", "program": "dft", "known_error": "In our tests on 44 magnetic insulators of 3d metals, HSE06 missed the measured gap, mostly an edge of absorption, by 0.7 eV on average, and was usually too wide."}, "notes": ["Whether the gap is direct is judged in the zone of the magnetic cell, which is twice as large as the crystal's primitive cell and folds its bands.", "HSE06 can open a false gap in a magnetic chalcogenide, pnictide or intermetallic compound of V, Cr, Fe, Co or Ni that is really a metal, or make a real gap far too wide: in one of our tests three times the measured one.", "The remaining notes are on the crystal's structure and ground state.", "r²SCAN+rVV10 can choose the wrong magnetic order, or give one to a crystal that really has none."], "caution": "The crystal's structure or ground state is in some doubt; see the notes after the results.", "structure": {"origin_choice": 2, "cell": {"a": 5.937, "b": 13.489, "c": 24.203}, "sites": [["Rb", "16g", 0.125, 0.125, 0.3023], ["V", "8a", 0.125, 0.125, 0.125], ["V", "8b", 0.125, 0.125, 0.625], ["Se", "32h", 0.1211, 0.2756, 0.429]], "relaxed_in": "r²SCAN+rVV10", "starting_structure": "a calculated one from the Materials Project"}, "values": {"band_gap_eV": 1.87, "gap_type": "direct", "least_direct_gap_eV": 1.87}, "ground_state": {"method": "r²SCAN+rVV10", "program": "dft", "energy_above_hull_meV_per_atom": 64, "band_gap_eV": 0.58, "magnetic_order": "antiferromagnetic"}, "notes_on_the_results": {"notes": ["The remaining notes are on the crystal's structure and ground state.", "In its magnetic order, a distortion strains the crystal by up to 0.3% and shifts atoms by up to 0.09 Å, which is averaged out in the structure that is given."]}, "run_times": {"this_property": ["HSE06 single point with band energies (32 atoms, 6 k-points, bands at 7 k-points, spin-polarised): 2.9 min on 32 vCPUs (AMD EPYC)."]}}